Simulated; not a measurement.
{"formula": "Pt2Te3", "space_group": "R-3m", "property": "pair of antisites", "of": {"defect": "Pt and Te on each other's sites", "charge": 0}, "method": {"name": "r²SCAN+rVV10 supercell, relaxed in a fixed cell", "program": "dft", "known_error": "It wasn't checked against measurement; in seven tests a larger cell changed it by up to 0.34 eV, and may change it by more where the two atoms aren't neighbours or leave their sites."}, "notes": ["Two nearby atoms of unlike elements, from among Pt and Te, were exchanged in a supercell of 70 atoms that repeats every 10.6 Å, and all atoms were relaxed in the fixed cell.", "An element's sites are numbered in the order in which the structure lists them.", "The values leave out spin–orbit coupling."], "values": {"energy_to_exchange_two_nearby_atoms_eV": 2.46}, "structure": {"cell": {"a": 4.012, "c": 51.653}, "sites": [["Pt", "6c", 0, 0, 0.0514], ["Pt", "6c", 0, 0, 0.1526], ["Te", "6c", 0, 0, 0.2551], ["Te", "6c", 0, 0, 0.3584], ["Te", "6c", 0, 0, 0.4625]], "relaxed_in": "r²SCAN+rVV10", "starting_structure": "a measured one from the Crystallography Open Database"}, "ground_state": {"method": "r²SCAN+rVV10", "program": "dft", "energy_above_hull_meV_per_atom": 0, "magnetic_order": "none"}, "notes_on_the_results": {"notes": ["The cheapest pair is Pt2–Te3 (2.61 Å), whose exchange takes 2.46 eV.", "The mean distance to the atoms that were nearest to each site goes from 2.67 to 2.92 Å with Te on Pt2's site (4 Pt and 2 Te, which end at 2.57 to 3.31 Å) and from 2.61 to 2.72 Å with Pt on Te3's site (1 Te and 2 Pt, which end at 2.57 to 2.80 Å). The distances that shorten by 0.4 Å or more, to under 3.6 Å, are 1 Pt–Te from 3.50 to 2.74 Å, 2 Pt–Te from 3.50 to 2.95 Å and 2 Pt–Te from 4.01 to 3.50 Å. One Pt atom moves by 0.6 Å.", "A learned potential (PET-OMat) gave DFT its first guesses, and found no other low minimum by pushing the atoms around this pair, leaving aside any in which it goes back. Also relaxed: Pt2–Te2 (6.98 Å), 0.41 eV higher; Pt2–Te1 (4.48 Å), 0.53 eV higher; Pt1–Te2 (2.68 Å), 0.56 eV higher; Pt1–Te1 (2.70 Å), 0.62 eV higher. A further pair was relaxed only with that potential, which puts Pt1–Te3 (4.64 Å) higher, though it can misrank them."]}, "run_times": {"this_property": ["The learned potential PET-OMat, relaxations of a supercell with an antisite pair (70 atoms, 6 defect positions): 42 s on 16 vCPUs (Intel Xeon).", "r²SCAN+rVV10 relaxation in a fixed cell, 6 runs (70 atoms, 12 k-points): from 2.0 min (5 steps) to 3.0 min (6 steps) on 16 vCPUs (AMD EPYC), summing to 15 min.", "r²SCAN+rVV10 single point, 12 runs: from 34 s (10 atoms, 756 k-points) to 7.2 min (70 atoms, 108 k-points) on 16 vCPUs (AMD EPYC), summing to 34 min.", "r²SCAN+rVV10 single point (10 atoms, 84 k-points): 13 s on 4 vCPUs (AMD EPYC).", "Together these used 13 vCPU-hours.", "Its runs, timed or not, include those on the perfect crystal."]}}